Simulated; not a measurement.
{"formula": "BaRh2Si9", "space_group": "C2/c", "property": "orbital make-up of the electronic states", "method": {"name": "r²SCAN, with Löwdin's projections of the states", "program": "our DFT code", "known_error": "In our tests on 61 crystals, our DFT code and VASP agreed within 0.05 eV on a centre and 1 point on a share nine times in ten, but another choice of orbitals often changes a share by 10 to 60% of itself, and typically moves a centre by 0.1 eV, or by 0.3 for an early metal's d and 0.7 for a metal's p."}, "notes": ["Our DFT code projects the states on free atoms' orbitals, made orthogonal by Löwdin's method, and our own script averages over energy, so counts and shares are approximate.", "A shell's centre is the mean energy of the middle 80% of its filled states, over all its element's atoms, and its marks are the means around their 10% and 90% points. Its count includes its share of the bonds, so a formally empty shell has one too.", "Energies are from the valence-band top, and states are counted down to −12 eV, or −17 for Ba 5p and Si 3p. A shell may have gaps between its marks, so its centre is a mean and needn't be a level. Weight in a distant band can pull a mark far out, and the centre too.", "The shares of the highest filled and the lowest empty state are means over any states that are degenerate with them. Those within 0.3 eV can differ, since a flatter band nearby can outweigh that state.", "The rest of the states lies in shells that aren't named, such as most elements' outer s, or in no orbital, as between the atoms. Most metals' empty p shells aren't projected on, so their neighbours' counts and shares take in part of that weight.", "The empty d shell of Ba is projected on for the shares, and not for the counts.", "The d shell of Ba is wide enough to take in part of the neighbours' states, so its weight in the filled states can be too high.", "These states are calculated without spin–orbit coupling, which would split Ba 5p.", "The remaining notes are on the crystal's structure and ground state.", "In an intermetallic compound, boride, carbide or silicide of a transition metal, the gap in r²SCAN can be too wide as well as too narrow."], "structure": {"cell": {"a": 6.235, "b": 21.366, "c": 6.249, "beta": 90.36}, "sites": [["Ba", "4e", 0, 0.1869, 0.25], ["Rh", "4e", 0, 0.569, 0.25], ["Rh", "4e", 0, 0.9318, 0.25], ["Si", "4e", 0, 0.7504, 0.25], ["Si", "8f", 0.0006, 0.3402, 0.5248], ["Si", "8f", 0.1264, 0.0435, 0.1113], ["Si", "8f", 0.128, 0.4555, 0.3889], ["Si", "8f", 0.2267, 0.159, 0.7528]], "relaxed_in": "r²SCAN", "starting_structure": "a calculated one from the Materials Project"}, "values": {"filled_shells": {"Ba 5p": {"electrons_per_atom": 5.9, "centre_eV": -13.88, "lower_mark_eV": -14.1, "upper_mark_eV": -12.0}, "Rh 4d": {"electrons_per_atom": 8.4, "centre_eV": -3.53, "lower_mark_eV": -6.0, "upper_mark_eV": -1.7}, "Si 3p": {"electrons_per_atom": 2.8, "centre_eV": -4.06, "lower_mark_eV": -9.4, "upper_mark_eV": -1.0}}, "shares_within_0.3_eV_of_the_valence_band_top_percent": {"Si 3p": 60, "Rh 4d": 17, "Ba 5d": 4, "the rest": 19}, "shares_within_0.3_eV_of_the_conduction_band_bottom_percent": {"Si 3p": 35, "Rh 4d": 34, "Ba 5d": 4, "the rest": 26}, "shares_of_the_highest_filled_state_percent": {"Si 3p": 52, "Rh 4d": 20, "Ba 5d": 1, "the rest": 27}, "shares_of_the_lowest_empty_state_percent": {"Rh 4d": 39, "Si 3p": 35, "Ba 5d": 4, "the rest": 22}}, "ground_state": {"method": "r²SCAN", "program": "our DFT code", "energy_above_hull_meV_per_atom": 11, "magnetic_order": "none"}, "notes_on_the_results": {"notes": ["The highest energy at which Ba 5p holds most of the states is −13.77 eV, and the next band begins 0.70 eV above that."]}, "run_times": {"this_property": ["Our DFT code, r²SCAN single point with density of states, 2 runs (24 atoms, 5×5×5 k-mesh, 900-point k-mesh for the density of states): 61 to 75 s each on 16 vCPUs (AMD EPYC).", "Of these, the runs added for the analysis of the shells (methods run: r²SCAN) used 16 vCPU-minutes.", "Of these, the runs added for the analysis of the band edges (methods run: r²SCAN) used 20 vCPU-minutes.", "A calculation may also rest on runs that weren't added for it."]}}